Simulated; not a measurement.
{"formula": "PdSeO4", "space_group": "C2/c", "property": "surface energy and band edges", "of": {"face": "(1 1 0)", "termination": "half a plane of Pd, with 2 O at 1.16 Å beneath it as cut"}, "method": {"name": "r²SCAN on a slab, with HSE06 for the band edges that are marked so", "program": "dft", "known_error": "In our tests on ten faces, ionisation energies were on average 0.4 eV off in HSE06 and 0.8 in r²SCAN, and up to 1.1 and 1.7 too low (MgO), and seven faces' affinities 0.3 and 0.4 eV off on average, and up to 0.9 and 1.2; the surface energy is untested."}, "notes": ["The band edges are the crystal's own, and leave out the face's states in the gap.", "The cut leaves half of one plane on each side, and a face that ends in a whole plane can have very different values.", "The cut breaks 5.1 Pd–O (2.01 to 2.02 Å) bonds per nm², for the two new faces together.", "The slab is bare and stoichiometric. A learned potential (PET-OMat) chose its cut and starting positions, from which r²SCAN relaxed it, with its middle held. A reconstruction may have been missed.", "The remaining notes are on the crystal's structure and ground state.", "In our tests on compounds of Rh, Ir, Pd, Pt or Au with oxygen or a halogen, the gap in r²SCAN was typically 30 to 50% narrower than HSE06's, which may itself be too wide."], "caution": "Some of these results are doubtful; see the notes after them.", "values": {"surface_energy_J_per_m2": 0.39, "ionisation_energy_eV": 7.03, "electron_affinity_eV": 5.34, "ionisation_energy_hse06_eV": 7.96, "electron_affinity_hse06_eV": 4.66, "gap_at_face_eV": 1.11, "empty_surface_states_below_conduction_bottom_eV": 0.57, "tensile_surface_stress_averaged_over_directions_N_per_m": 0.1, "outer_atoms_move_out_from_slab_middle_A": {"Pd": -1.3}}, "structure": {"cell": {"a": 7.961, "b": 5.883, "c": 7.925, "beta": 96.81}, "sites": [["Pd", "4c", 0.25, 0.25, 0], ["Se", "4e", 0, 0.0712, 0.25], ["O", "8f", 0.0186, 0.2311, 0.0799], ["O", "8f", 0.1766, 0.0809, 0.7827]], "relaxed_in": "r²SCAN", "starting_structure": "a calculated one from the Materials Project", "slab": {"atoms": 120, "thickness_A": 23.6, "surface_cell": {"a": 7.93, "b": 9.9, "gamma": 84.5}}}, "ground_state": {"method": "r²SCAN", "program": "dft", "energy_above_hull_meV_per_atom": 77, "magnetic_order": "none"}, "notes_on_the_results": {"notes": ["Relaxing moves Pd atoms by up to 1.9 Å, so the values are of a face that has rearranged, and may no longer end as it was cut.", "The remaining notes are on the crystal's structure and ground state.", "Learned potentials relaxed some other structures of this formula and put them higher, and DFT didn't calculate them, so one may still be lower."]}, "run_times": {"this_property": ["The learned potential PET-OMat, first guess at the structure, which DFT may not use (12 atoms): 10 s on 4 vCPUs (AMD EPYC).", "The learned potential PET-OMat, screening and relaxations of candidate slabs, 3 runs (at most 128 atoms): from 1.8 min (1 face) to 12 min (14 faces) on 16 vCPUs, summing to 17 min.", "r²SCAN relaxation in a fixed cell, 9 runs (cell with vacuum): from 33 s (36 atoms, 8 k-points, 6 steps) to 6.6 min (144 atoms, 15 k-points, 7 steps) on 16 vCPUs (AMD EPYC), summing to 19 min.", "r²SCAN single point, 13 runs: from 10 s (24 atoms, 54 k-points) to 6.6 min (144 atoms, 28 k-points, cell with vacuum) on 16 vCPUs (AMD EPYC), summing to 16 min.", "r²SCAN single point, 2 runs: 19 s (12 atoms, 90 k-points) and 30 s (36 atoms, 6 k-points, cell with vacuum) on 4 vCPUs (AMD EPYC).", "r²SCAN single point with band energies, 4 runs (cell with vacuum): from 54 s (60 atoms, 15 k-points, bands at 29 k-points) to 8.3 min (144 atoms, 28 k-points, bands at 17 k-points) on 16 vCPUs (AMD EPYC), summing to 13 min.", "r²SCAN single point with band energies (12 atoms, 48 k-points, bands at 1 k-point): 8 s on 4 vCPUs (AMD EPYC).", "HSE06 single point with band energies (12 atoms, 48 k-points, bands at 6 k-points): 28 s on 16 vCPUs (AMD EPYC).", "HSE06 single point, 2 runs (cell with vacuum): 29 min (72 atoms, 4 k-points) and 1.8 h (96 atoms, 6 k-points) on 32 vCPUs (AMD EPYC).", "HSE06 single point, 2 runs (36 atoms, 6 k-points, cell with vacuum): 9.0 to 18 min each on 16 vCPUs (AMD EPYC).", "Together these used 98 vCPU-hours.", "These runs were for 4 cuts of its faces together."]}}